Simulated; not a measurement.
{"formula": "Sr3Lu(BO3)3", "space_group": "R-3", "property": "relaxed structure and formation energy", "method": {"name": "r²SCAN", "program": "dft", "known_error": "On oxides and halides in our tests, it missed measured formation enthalpies by 0.07 eV per atom and volumes by 1% on average. Its competing phases and elements may have used any of our builds. Put on one zero, their energies agreed within 0.13 meV per atom in nine of ten, but about one magnetic run in fifty ended in another state."}, "notes": ["A learned potential took the relaxation's first steps, and DFT finished it. No distortion of lower symmetry was looked for, except any that an order of spins or orbitals brings, so the crystal may be unstable against one.", "The hull is built from a list of measured and predicted phases of these elements, in the same method. Most of those were relaxed by a learned potential and then loosely by DFT, which in a few left the potential's cell as it was.", "A label such as Lu1 counts that element's sites, in the structure's order.", "Our list of phases has no other structure of this formula, so none was compared.", "The gap in r²SCAN is typically 20 to 30% too narrow, by our tests."], "structure": {"cell": {"a": 12.281, "c": 9.32}, "sites": [["Sr", "18f", 0.0411, 0.4675, 0.3112], ["Lu", "3a", 0, 0, 0], ["Lu", "3b", 0, 0, 0.5], ["B", "18f", 0.057, 0.1988, 0.2357], ["O", "18f", 0.0004, 0.7376, 0.8118], ["O", "18f", 0.0409, 0.8784, 0.1432], ["O", "18f", 0.0555, 0.1722, 0.3805]], "relaxed_in": "r²SCAN", "before_relaxation": {"source": "a guess, made by putting other elements into another crystal's structure, and relaxing or resizing it with learned potentials", "space_group": "R-3", "cell": {"a": 12.268, "c": 9.302}, "sites": [["Sr", "18f", 0.0407, 0.4681, 0.3105], ["Lu", "3a", 0, 0, 0], ["Lu", "3b", 0, 0, 0.5], ["B", "18f", 0.0572, 0.1985, 0.2365], ["O", "18f", 0, 0.7381, 0.8125], ["O", "18f", 0.0395, 0.8779, 0.1449], ["O", "18f", 0.0554, 0.1727, 0.3817]]}}, "values": {"formation_energy_eV_per_atom": -3.179, "energy_above_hull_meV_per_atom": 0, "cohesive_energy_eV_per_atom": 6.54, "band_gap_eV": 5.47, "gap_is_direct": false, "least_direct_gap_eV": 5.5, "density_g_per_cm3": 5.03, "volume_Å3_per_atom": 12.68, "magnetic_order": "none", "dimensions_of_bonding": 3, "is_polar": false, "nearest_neighbours_Å": {"B–O": 1.36, "Lu–O": 2.18, "Sr–O": 2.48}, "neighbours": {"Sr": "9 O at 2.48 to 2.99 Å", "Lu1": "6 O at 2.24 Å [LuO₆ octahedron]", "Lu2": "6 O at 2.18 Å [LuO₆ octahedron, angles 84 to 96°]", "B": "3 O (1 at 1.36 and 2 at 1.39 Å)", "O1": "1 B at 1.36 Å and 4 Sr at 2.48 to 2.99 Å", "O2": "1 B at 1.39 Å, 1 Lu at 2.24 Å and 2 Sr at 2.53 and 2.75 Å", "O3": "1 B at 1.39 Å, 1 Lu at 2.18 Å and 3 Sr (1 at 2.77, 1 at 2.78 and 1 at 2.79 Å)"}, "shortest_distances_of_other_pairs_Å": {"Sr–B": 2.96, "Sr–Lu": 3.45, "Sr–Sr": 3.85}, "lowest_mixture_of_other_formulas": [{"formula": "Sr3(BO3)2", "space_group": "R-3c", "share_of_atoms": 0.688, "formation_energy_eV_per_atom": -3.097, "structure_is_from": "the Materials Project"}, {"formula": "LuBO3", "space_group": "C2/c", "share_of_atoms": 0.312, "formation_energy_eV_per_atom": -3.334, "structure_is_by_analogy": true}], "energy_above_that_mixture_meV_per_atom": -8}, "notes_on_the_results": {"notes": ["Through its 9 O, Sr shares faces with 2 Sr and 1 Lu, edges with 5 Sr and 3 B, and corners with 4 Sr, 2 Lu and 3 B. Through its 6 O, Lu1 shares corners with 12 Sr and 6 B. Through its 6 O, Lu2 shares faces with 6 Sr, and corners with 6 B. Through its 3 O, B shares edges with 3 Sr, and corners with 3 Sr and 2 Lu.", "The formation energy is relative to fcc Sr (ferromagnetic in r²SCAN, unlike the real metal; the moments lower that metal by about 8 meV per Sr atom), hcp Lu (ferromagnetic in r²SCAN, unlike the real metal; the moments lower that metal by about 25 meV per Lu atom), α-rhombohedral B and O₂ molecules.", "The relaxed crystal is itself among the listed phases, one built by analogy with a form of Sr₃YB₃O₉.", "No moments survive from a start with parallel spins.", "The band gap is indirect, from a point near k = (0.67, −0.56, 0.17) to Γ. The least direct gap lies at Γ. Here k is in the reciprocal axes of the conventional cell."]}, "run_times": {"relaxation_and_ground_state": ["The learned potential PET-MAD, first guess at the structure, which DFT may not use (32 atoms): 16 s on 4 vCPUs (Intel Xeon).", "r²SCAN single point, 2 runs (32 atoms): 4 s (3×3×3 k-mesh, spin-polarised) and 5 s (100 k-points) on 16 vCPUs (AMD EPYC).", "r²SCAN relaxation (32 atoms, 3×3×3 k-mesh, 6 steps): 12 s on 16 vCPUs (Intel Xeon).", "r²SCAN single point with band energies, 2 runs (32 atoms, 3×3×3 k-mesh): 5 s (bands at 22 k-points) and 17 s (bands at 51 k-points) on 16 vCPUs.", "Together these used 13 vCPU-minutes."]}}